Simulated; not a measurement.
{"formula": "LaVN3", "space_group": "P1", "property": "effective masses", "method": {"name": "r²SCAN without spin–orbit coupling or phonons, as the bare bands' conductivity masses, averaged over each edge's carriers at 300 K", "program": "The DFT code and BoltzTraP2 26.3.1"}, "notes": ["A carrier's mass is the harmonic mean over directions.", "The distance to the next band is the least at one k-point, among the states within 0.1 eV of the edge.", "Coordinates of k are in the reciprocal axes of the conventional cell."], "caution": "Some of these results are doubtful; see the notes after them.", "structure": {"cell": {"a": 3.616, "b": 5.977, "c": 6.25, "alpha": 106.29, "beta": 96, "gamma": 91}, "sites": [["La", "1a", 0, 0, 0], ["La", "1a", 0.0647, 0.5448, 0.4575], ["V", "1a", 0.5254, 0.5002, 0.9764], ["V", "1a", 0.5897, 0.0312, 0.479], ["N", "1a", -0.0029, 0.4365, 0.036], ["N", "1a", 0.1209, 0.048, 0.6126], ["N", "1a", 0.4158, 0.1611, 0.7761], ["N", "1a", 0.5198, 0.6774, 0.8028], ["N", "1a", 0.5505, 0.7415, 0.2881], ["N", "1a", 0.5533, 0.2165, 0.3125]], "relaxed_in": "r²SCAN", "starting_structure": "a calculated one from the Materials Project"}, "values": {"electron_mass_mₑ": 1.9, "electron_masses_by_direction_mₑ": {"at 12° from a": 1.3, "at 20° from the normal to the ab plane": 1.6, "at 19° from [1−11]": 7.0}, "electron_density_of_states_mass_mₑ": 2.8, "effective_density_of_conduction_states_at_300_K_per_cm3": 1.2e+20, "conduction_bottom_at": "Γ", "distance_to_the_next_conduction_band_eV": 0.57, "hole_mass_mₑ": 1.0, "hole_masses_by_direction_mₑ": {"at 20° from [111]": 0.57, "at 6° from [1−11]": 1.4, "at 23° from [1−1−1]": 2.6}, "hole_density_of_states_mass_mₑ": 1.2, "effective_density_of_valence_states_at_300_K_per_cm3": 3.3e+19, "valence_top_at": "zone-boundary point k = (0.5, 0.5, −0.5)", "distance_to_the_next_valence_band_eV": 0.62}, "ground_state": {"method": "r²SCAN", "program": "dft", "energy_above_hull_meV_per_atom": 52, "magnetic_order": "none"}, "notes_on_the_results": {"notes": ["The gap of these bands, 0.88 eV, is well under HSE06's with spin–orbit coupling, 1.61, so their edges may be other states than the real ones, or have other shapes.", "The remaining notes are on the crystal's structure and ground state.", "At its size, the gap in r²SCAN is typically 20 to 40% too narrow, by our tests, and can be under half the real one."], "on_the_method": {"known_error": "These bands' gap is far from HSE06's, which our tests don't cover, and a light band's mass can then be off by a factor of two or more."}}, "run_times": {"this_property": ["r²SCAN single point with band energies, 5 runs (10 atoms, 200 k-points): from 13 s (bands at 211 k-points) to 17 s (bands at 320 k-points) on 16 vCPUs (AMD EPYC), summing to 74 s.", "BoltzTraP2, band interpolation and Boltzmann transport (10 atoms, 2 bands, 737 irreducible k-points): 14 s on 4 vCPUs (Intel Xeon).", "Together these used 21 vCPU-minutes."]}}